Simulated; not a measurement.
{"formula": "Sr2Ca3Ge4", "space_group": "P2_1/c", "property": "electric field gradients and quadrupole couplings", "method": {"name": "r²SCAN", "program": "dft", "known_error": "In our tests on 74 crystals, none a known magnet or with a U, 83 quadrupole couplings lay typically 10% from the measured ones, but small ones can be far off, and in four salts with nearly degenerate d orbitals Fe's Mössbauer splittings were mostly 1.6 to 3 times too large."}, "notes": ["The gradients are for atoms at rest. Vzz is the tensor's principal value of largest size. A coupling is the size of eQVzz/h, for the isotope's tabulated quadrupole moment Q (Stone, IAEA, INDC(NDS)-0833, 2021). A site's number counts its element's sites in the structure's order.", "The gradients are those of the magnetic state, whose order, uneven filling of the orbitals or slight distortion can give a site a gradient or an asymmetry that the structure's symmetry forbids. Where it makes a site's atoms differ, the largest is given. An NQR line leaves out the hyperfine field of that order, which would split it."], "caution": "Some of these results are doubtful; see the notes after them.", "structure": {"cell": {"a": 8.241, "b": 8.087, "c": 7.802, "beta": 105.58}, "sites": [["Sr", "4e", 0.3009, 0.1759, 0.4159], ["Ca", "2a", 0, 0, 0], ["Ca", "4e", 0.2552, 0.6796, 0.2497], ["Ge", "4e", 0.003, 0.612, 0.888], ["Ge", "4e", 0.4251, 0.5278, 0.6181]], "relaxed_in": "r²SCAN", "starting_structure": "a calculated one from the Alexandria database"}, "values": {"sites": {"Sr": {"Vzz_1e21_V_per_m2": 5.56, "asymmetry": 0.33, "isotope": "87Sr", "quadrupole_coupling_size_MHz": 41.0, "highest_NQR_line_MHz": 6.77}, "Ca1": {"Vzz_1e21_V_per_m2": -0.98, "asymmetry": 0.55, "Vzz_axis": "at 13° to its shortest bond (to Ge)", "isotope": "43Ca", "quadrupole_coupling_size_MHz": 0.969, "highest_NQR_line_MHz": 0.201}, "Ca2": {"Vzz_1e21_V_per_m2": -1.35, "asymmetry": 0.29, "Vzz_axis": "towards a neighbouring Ge", "isotope": "43Ca", "quadrupole_coupling_size_MHz": 1.33, "highest_NQR_line_MHz": 0.283}, "Ge1": {"Vzz_1e21_V_per_m2": 6.1, "asymmetry": 0.04, "isotope": "73Ge", "quadrupole_coupling_size_MHz": 28.9, "highest_NQR_line_MHz": 4.82}, "Ge2": {"Vzz_1e21_V_per_m2": -4.25, "asymmetry": 1.0, "isotope": "73Ge", "quadrupole_coupling_size_MHz": 20.1, "highest_NQR_line_MHz": 3.07}}}, "ground_state": {"method": "r²SCAN", "program": "dft", "energy_above_hull_meV_per_atom": 20, "magnetic_order": "ferromagnetic", "kind_of_order_is_decided_in_this_method": false}, "notes_on_the_results": {"notes": ["At Sr, Ge1 and Ge2, a coarser mesh of k-points may change the gradient by up to a quarter, or by 0.04 × 10²¹ V/m² where it is small.", "Where the asymmetry is near 1, Vzz's sign and axis say little.", "The remaining notes are on the crystal's structure and ground state.", "The magnetic order is undecided, since a rougher run with opposed spins, which are slight within the atomic spheres, ended near or below parallel spins and wasn't followed up. DFT often gives a metal weak moments that the real one lacks, so this one's may not be real."]}, "run_times": {"this_property": ["r²SCAN single point with electric field gradients, 2 runs (18 atoms, spin-polarised): 1.7 min (180 k-points) and 3.0 min (384 k-points) on 16 vCPUs (AMD EPYC)."]}}